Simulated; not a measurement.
{"what": "The passage of one Hf atom through graphene with a six-atom hole (one ring) whose 6 rim atoms each carry one H.", "series": ["Metals through graphene with a six-atom hole (one ring) whose 6 rim atoms each carry one H (the metal changes)", "Hf through openings in graphene (the opening changes)", "Hf through sheets with a six-atom hole (one ring) whose 6 rim atoms each carry one H (the sheet changes)"], "method": "Plane-wave PAW DFT in our DFT code, with a smooth cutoff about 510 eV, Gaussian smearing of 0.05 eV, a dipole correction and a search for lower electronic states at each minimum and top. Structures, and every value that names no other method, are from r²SCAN+rVV10 on a shifted 2×2 k-mesh, at its own lattice constant. The values of HSE06+rVV10, rev-vdW-DF2, RPBE are single points at those structures, and not their own minima or saddles. HSE06's rVV10 has our DFT code's own fitted damping. RPBE has no dispersion. Each value under energies includes the change that r²SCAN+rVV10 gave on a shifted 4×4 k-mesh. The periodic cell is neutral, with one guest, and the sheet free-standing, with no substrate, metal film or field. Energies are static, with no zero-point or thermal terms, and with collinear spin and no spin–orbit coupling.", "search": "The learned potential PET-MAD-S 1.6 proposed the structures: it dropped the atom on up to ten spots of each face (or of one, where they're alike) and put it at 16 random places in the sheet, all within 3.4 Å of the defect's middle, and relaxed 6 ways through, of which 2 had their minima relaxed in DFT. The minima and tops given here were then relaxed in r²SCAN+rVV10, with every atom free and the cell fixed, the tops by a climbing elastic band. The atom was also dropped into the widest channel in r²SCAN+rVV10 itself. The path is the lowest over all those hops, which may be joined through copies by symmetry. Hops that looked far lower than the highest weren't climbed. No path was tried on which the atom stays behind in place of one of the sheet's, so a lower route may exist.", "lab_check": "The barriers are unchecked, as we found no measured one for a metal's passage through a known opening. Against related measurements, mostly on supported sheets or bulk crystals, r²SCAN+rVV10 missed two of our marks. Taking a top under the free atom's energy plus 0.3 eV as passable, it gave 4 of 5 reported outcomes (3 of them inferred with DFT's help), but not the only one that was blocked, Au at bilayer silica. For K on graphene it gave a binding 46% (0.46 eV) stronger, and a height just over 7% lower, than those on graphite, against marks of 25% and 7%. It met our marks on 6 bond lengths in graphene's holes (1.2% off on average; 4 are EXAFS fits of N-doped carbon powders) and on adatoms' sites and magnetism (5 of 6 right, but not Co's site).", "known_errors": "The search can miss a lower path or minimum. A second one, with other random starts and twice the effort, moved 5 of 58 random cases' barriers by over 0.1 eV: one down by 0.4 eV (53%), and four up by 8 to 14%. Another learned potential led DFT to a barrier over 0.1 eV lower in 2 of 27 (by 4 to 5%), and to such a deeper minimum in 1 of 28 (by 7% of its binding). Cells about twice as large moved 10 barriers by 0.05 eV on average (1.5% of their mean, but 45% of the smallest), and their binding energies by up to 7%, though the cases that depend most on the k-mesh weren't among them. In 4 cases VASP, on the same structures, differed by up to 0.02 eV in the barrier (at most 8%) and up to 0.13 eV in the binding energy (29% of that one).", "definitions": "A minimum counts if the guest has pulled none of the sheet's atoms from its place and lies within 4.2 Å of the defect's axis, or else only where no other was found. A landing is the lowest such one that an atom dropped from that side relaxed into, which can lie within the sheet, or at which the proposed paths stopped at over 0.5 Å from the middle on that side, if the way from there has the same top. A barrier is the path's top over that landing, so it leaves out the energy to get away again afterwards. The binding energy is the free atom's and the empty sheet's, less that of the deepest minimum that counts, which needn't lie on the path. A height is over the sheet's middle plane, as that lies about the atom. The solid metal is hcp Hf.", "empty_sheet": {"cell": "C66H6", "unstrained_lattice_constant_A": 2.455, "faces_are_alike": true, "widest_straight_channel_radius_to_the_nuclei_A": 1.82, "buckling_A": 0.02, "cell_moment_muB": {"r²SCAN+rVV10": 0.0, "HSE06+rVV10": 0.0, "rev-vdW-DF2": 0.0, "RPBE": 0.0}, "work_function_of_the_upper_face_eV": 4.26, "about": "This is the lowest form that was found from starts near the plain cut. One whose atoms have hopped to other sites could be lower.", "largest_move_as_the_opening_relaxed_A": 0.13}, "free_atom_moment_muB": {"r²SCAN+rVV10": 2.0, "HSE06+rVV10": 2.0, "rev-vdW-DF2": 2.0, "RPBE": 2.0}, "outcome": "A trap lies on the path, out of which the atom has to climb about 2.2 eV in r²SCAN+rVV10, more than the barrier from above.", "energies": {"barrier_from_above_eV": {"r²SCAN+rVV10": 0.71, "HSE06+rVV10": 0.95, "rev-vdW-DF2": 0.78, "RPBE": 0.81}, "binding_energy_eV": {"r²SCAN+rVV10": 2.24, "HSE06+rVV10": 2.16, "rev-vdW-DF2": 2.19, "RPBE": 1.54}, "top_over_the_free_atom_eV": {"r²SCAN+rVV10": -1.53, "HSE06+rVV10": -1.21, "rev-vdW-DF2": -1.41, "RPBE": -0.73}, "deepest_minimum_over_the_solid_metal_eV": {"r²SCAN+rVV10": 4.45}, "top_over_the_solid_metal_eV": {"r²SCAN+rVV10": 5.15}, "deepest_minimum_over_an_adatom_on_the_perfect_sheet_eV": {"r²SCAN+rVV10": -0.6, "HSE06+rVV10": -0.53, "rev-vdW-DF2": -0.57, "RPBE": -0.65}, "top_over_an_adatom_on_the_perfect_sheet_eV": {"r²SCAN+rVV10": 0.11, "HSE06+rVV10": 0.41, "rev-vdW-DF2": 0.21, "RPBE": 0.15}}, "agreement": {"barrier_from_above": "The 4 functionals span 0.24 eV (34% of r²SCAN+rVV10's value), and agree on the sign.", "binding_energy": "The 4 functionals span 0.70 eV (31% of r²SCAN+rVV10's value), and agree on the sign.", "top_over_the_free_atom": "The 4 functionals span 0.80 eV (52% of r²SCAN+rVV10's value), and agree on the sign."}, "landing_from_above": {"height_A": 1.74, "nearest_neighbours_A": {"C": [2.28, 2.28, 2.35, 2.35]}, "guest_hirshfeld_moment_muB": 1.59, "guest_bader_charge_e": 1.09, "largest_move_of_a_sheet_atom_A": 0.96, "cell_moment_muB": {"r²SCAN+rVV10": 2.0, "HSE06+rVV10": 2.0, "rev-vdW-DF2": 0.0, "RPBE": 2.0}, "work_function_of_the_upper_face_eV": 3.71}, "top_of_the_path": {"height_A": 0.4, "nearest_neighbours_A": {"H": [2.07, 2.1, 2.22], "C": [2.2, 2.25]}, "guest_hirshfeld_moment_muB": 1.2, "guest_bader_charge_e": 1.45, "largest_move_of_a_sheet_atom_A": 1.2, "cell_moment_muB": {"r²SCAN+rVV10": 2.0, "HSE06+rVV10": 2.0, "rev-vdW-DF2": 2.0, "RPBE": 2.0}, "work_function_of_the_upper_face_eV": 4.02, "energy_of_bending_the_sheet_alone_eV": 3.2}, "lower_minimum_with_an_atom_of_the_sheet_out_of_its_place": {"under_the_deepest_that_counts_eV": 1.53, "height_A": 0.0, "from_the_axis_A": 0.88, "nearest_neighbours_A": {"H": [1.85, 1.85], "C": [2.17, 2.17]}, "sheet_bonds_opened": ["C–H from 1.08 to 3.33 Å", "C–H from 1.08 to 3.34 Å"]}, "path": {"about": "From above to below, in r²SCAN+rVV10, without the finer mesh. Energies count from the landing from above, and the images' include the smearing's entropy.", "steps": [{"minimum_eV": 0.0, "height_A": 1.74, "nearest_neighbours_A": {"C": [2.28, 2.28, 2.35, 2.35]}}, {"hop": "a copy of another by symmetry", "top_eV": 0.72, "images_height_A": [1.77, 1.54, 0.92, 0.48, 0.4, 0.53, 0.68, 0.96], "images_eV": [0.06, 0.19, 0.48, 0.6, 0.72, 0.69, 0.0, -0.44], "images_cell_moment_muB": [0.0, 0.0, 0.0, 2.0, 2.0, 0.0, 0.0, 0.0]}, {"minimum_eV": -0.43, "height_A": 0.96, "nearest_neighbours_A": {"H": [1.81, 2.2], "C": [2.09, 2.19]}}, {"hop": "climbed", "top_eV": -0.04, "images_height_A": [0.96, 0.27, -0.25, 0.06, 0.25, -0.64, -0.96], "images_eV": [-0.43, -0.04, -0.99, -1.51, -0.42, -0.15, -0.44], "images_cell_moment_muB": [0, 0, 0, 0, 0, 0, 0], "its_dips_relaxed": [{"minimum_eV": -1.53, "height_A": 0.0, "nearest_neighbours_A": {"H": [1.85, 1.85], "C": [2.17, 2.17]}}]}, {"minimum_eV": -0.43, "height_A": -0.96, "nearest_neighbours_A": {"H": [1.81, 2.2], "C": [2.09, 2.19]}}, {"hop": "climbed", "top_eV": 0.72, "images_height_A": [-0.96, -0.68, -0.53, -0.4, -0.48, -0.92, -1.54, -1.77], "images_eV": [-0.44, 0.0, 0.69, 0.72, 0.6, 0.48, 0.19, 0.06], "images_cell_moment_muB": [0.0, 0.0, 0.0, 2.0, 2.0, 0.0, 0.0, 0.0]}, {"minimum_eV": 0.0, "height_A": -1.74, "nearest_neighbours_A": {"C": [2.28, 2.28, 2.35, 2.35]}}], "crosses_this_far_from_the_axis_A": 0.9, "higher_paths_tops_eV": [0.83]}, "structures": {"about": "Cartesian positions in Å, from r²SCAN+rVV10, of the guest and of 24 of the sheet's atoms about its way.", "cell": [[14.728, 0.0, 0.0], [-7.364, 12.755, 0.0], [0.0, 0.0, 14.0]], "empty": ["C -1.22 3.55 0.00", "C 0.00 2.89 -0.01", "C 2.47 -2.83 0.00", "C 2.51 -1.45 0.00", "C 2.51 1.45 -0.01", "C 3.69 0.72 0.00", "C 1.22 3.55 -0.01", "C 2.47 2.83 -0.01", "C 3.69 -0.72 0.00", "C -3.69 0.72 0.00", "C -2.47 -2.83 0.01", "C -1.22 -3.55 0.01", "C -3.69 -0.72 0.00", "C -2.51 -1.45 0.01", "C -2.50 1.45 0.00", "C -2.47 2.83 0.00", "C 0.00 -2.89 0.01", "C 1.22 -3.55 0.00", "H -1.57 -0.91 0.01", "H -1.57 0.91 0.00", "H 0.00 1.82 -0.01", "H 1.57 0.91 -0.01", "H 1.57 -0.91 0.00", "H 0.00 -1.82 0.01"], "landing_from_above": ["Hf -1.21 -2.10 1.52", "C -1.22 3.55 0.11", "C 0.00 2.89 0.14", "C 2.47 -2.84 -0.01", "C 2.50 -1.44 0.02", "C 2.50 1.45 0.13", "C 3.68 0.72 0.11", "C 1.22 3.55 0.12", "C 2.47 2.83 0.12", "C 3.68 -0.72 0.07", "C -3.69 0.72 0.00", "C -2.47 -2.86 -0.31", "C -1.24 -3.57 -0.31", "C -3.69 -0.70 -0.08", "C -2.43 -1.41 -0.28", "C -2.50 1.44 0.03", "C -2.47 2.82 0.08", "C 0.00 -2.81 -0.28", "C 1.23 -3.54 -0.09", "H -1.72 -0.91 -0.94", "H -1.58 0.89 0.02", "H 0.00 1.82 0.16", "H 1.57 0.91 0.16", "H 1.56 -0.92 0.01", "H 0.07 -1.95 -0.94"], "top_of_the_path": ["Hf -0.28 -0.68 0.36", "C -1.22 3.56 0.18", "C 0.00 2.90 0.06", "C 2.46 -2.85 -0.16", "C 2.48 -1.44 -0.26", "C 2.52 1.46 -0.17", "C 3.70 0.73 -0.15", "C 1.22 3.55 0.03", "C 2.47 2.84 -0.07", "C 3.68 -0.71 -0.15", "C -3.68 0.71 0.24", "C -2.45 -2.86 -0.02", "C -1.25 -3.57 -0.10", "C -3.66 -0.71 0.18", "C -2.38 -1.40 0.04", "C -2.49 1.44 0.37", "C -2.45 2.83 0.23", "C -0.02 -2.79 -0.19", "C 1.23 -3.55 -0.17", "H -1.87 -0.97 -0.93", "H -1.65 0.97 0.91", "H -0.04 1.83 -0.09", "H 1.58 0.92 -0.27", "H 1.66 -0.96 -0.83", "H -0.07 -2.13 -1.15"]}, "run_times": ["relaxation with r²SCAN+rVV10 in our DFT code (2 atoms): 4 s on 8 vCPUs (AMD EPYC).", "starting structures, relaxed by the learned potential PET-MAD-S 1.6 (72 atoms): 65 s on 4 vCPUs (AMD EPYC).", "r²SCAN+rVV10 relaxations in our DFT code, with searches for lower electronic states, 14 runs (72 to 73 atoms): 57 to 1,273 s each on 16 vCPUs (AMD EPYC, Intel Xeon).", "a search for resting places and paths, by the learned potential PET-MAD-S 1.6 (73 atoms): 1,843 s on 8 vCPUs (AMD EPYC).", "r²SCAN+rVV10 climbing elastic band in our DFT code, with a search for lower electronic states at its top, 5 runs (73 atoms): 998 to 5,211 s each on 16 vCPUs (AMD EPYC, Intel Xeon).", "single points in our DFT code, with searches for lower electronic states, by r²SCAN+rVV10, rev-vdW-DF2, RPBE, 4 runs (1 to 73 atoms): 52 to 483 s each on 16 vCPUs (AMD EPYC).", "HSE06+rVV10 single point in our DFT code, started from r²SCAN+rVV10's, with searches for lower electronic states, 4 runs (1 to 73 atoms): 15 to 31 s each on one H200.", "single points in our DFT code, with searches for lower electronic states, by r²SCAN+rVV10 (72 atoms): 112 s on 16 vCPUs (AMD EPYC).", "r²SCAN+rVV10 relaxation of the solid metal in our DFT code (2 atoms): 15 s on 8 vCPUs (AMD EPYC)."]}